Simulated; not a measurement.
{"formula": "Na3AlF6", "space_group": "P2_1/c", "property": "the electronic and static permittivities, Born charges and optical vibrations at Γ", "method": {"name": "the dielectric response, starting from the crystal as relaxed in r²SCAN+rVV10", "program": "our DFT code", "run_in": "r²SCAN+rVV10", "as_run": ["Our DFT code calculated the response to a field by perturbation theory in r²SCAN, and the vibrations at Γ from displacements in r²SCAN+rVV10, for the relaxed crystal."], "by_quantity": ["birefringence: r²SCAN, of the electrons alone, at long wavelengths; in size", "electronic permittivity: r²SCAN", "refractive index: r²SCAN, of the electrons alone, at long wavelengths"], "in_general": "Perturbation theory gives the electronic permittivity and, except in most magnets, the Born charges. Where it can't take the ground state's functional, another stands in. Harmonic vibrations give the ions' part. Against measurements, r²SCAN's electronic permittivity was typically 5% off (HSE06's 2%), at worst 31% high or 66% low, and the top frequency 3%. Across 120 crystals, r²SCAN's static permittivity was typically 4% off below 20, and 21% above. Our DFT code gives the electrons' response and force constants. A repeat uses VASP. Our own scripts take slopes where runs give only forces or Berry phases, impose symmetry and sum rules, find the modes, and apply Gonze and Lee's formulas."}, "notes": ["Our DFT code calculated the response to a field by perturbation theory in r²SCAN, and the vibrations at Γ from displacements in r²SCAN+rVV10, for the relaxed crystal."], "structure": {"cell": {"a": 5.321, "b": 5.564, "c": 9.294, "beta": 124.51}, "sites": [["Na", "2a", 0, 0, 0], ["Na", "4e", 0.2285, 0.0599, 0.7469], ["Al", "2d", 0.5, 0, 0.5], ["F", "4e", 0.1745, 0.1746, 0.4507], ["F", "4e", 0.2691, 0.7292, 0.4335], ["F", "4e", 0.3895, 0.0473, 0.2788]], "relaxed_in": "r²SCAN+rVV10", "starting_structure": "a measured one from the Crystallography Open Database"}, "values": {"electronic_permittivity": "1.84 (in r²SCAN)", "static_permittivity": 5.8, "refractive_index": "1.358 (in r²SCAN)", "birefringence": "0.001 (in r²SCAN)", "lowest_optical_vibration_at_Γ_in_cm⁻¹": 89, "highest_vibration_at_Γ_without_the_longitudinal_shift_in_cm⁻¹": 633, "highest_vibration_at_Γ_with_the_longitudinal_shift_in_cm⁻¹": 689}, "notes_on_the_results": {"notes": ["Electronic permittivity ε∞, with the ions held: 1.84 along b, and from 1.84 to 1.85 in the plane of a and c, with a mean of 1.84. Well below the gap and above the vibrations, the mean gives a refractive index of 1.358, and the birefringence is 0.001.", "Born charges in e, as means over directions: Na1 +1.04, Na2 +1.06, Al +2.70, F1 −0.98 (principal values −1.22, −0.87 and −0.84), F2 −0.98 (principal values −1.25, −0.87 and −0.83), F3 −0.97 (principal values −1.23, −0.87 and −0.82).", "Static permittivity, with the ions free and the cell held: 4.90 along b, and from 4.92 to 7.51 in the plane of a and c, with a mean of 5.77. Of the 3.93 that the ions add to the mean, 0.90 comes from the vibration at 97 cm⁻¹ (kinetic energy 65% F, 22% Na and 13% Al), 0.50 from that at 184 cm⁻¹ (51% F and 47% Na) and 0.39 from that at 164 cm⁻¹ (63% Na and 29% F). The polar vibrations' mean frequency, weighted by what each adds and taken over inverse squares, is 156 cm⁻¹. That leaves out those under 97 cm⁻¹, which together add only 0.08.", "Optical vibrations at Γ, without the longitudinal shift, run from 89 to 633 cm⁻¹, and number 57. The lowest one's kinetic energy is 59% F, 27% Na and 14% Al, and the highest one's 64% Al and 36% F. With the field that a long polar wave brings, the highest frequency in any direction is 689 cm⁻¹."]}, "run_times": {"this_calculation": ["Our DFT code, r²SCAN+rVV10 finite-difference Γ-point phonons with their ground state (20 atoms, 36 k-points): 23 min on 16 vCPUs (AMD EPYC).", "Our DFT code, r²SCAN DFPT permittivity and Born charges with their ground state (20 atoms, 36 k-points): 33 s on 16 vCPUs (AMD EPYC).", "Together these used 6.3 vCPU-hours."]}}